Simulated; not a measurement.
{"step": "WO(C2H5)F3* + H* → WOF3* + C2H6*", "face": "W(110)", "about": "Part of a network of reactions for the thermal atomic layer deposition of W on itself. The slab was cut from the crystal at rev-vdW-DF2's lattice (a = 3.172 Å), and is 6.7 Å thick, with its lowest 50% of atoms held. In rev-vdW-DF2's tests of this slab with Cl, CO and an adatom, a finer k-mesh than the energies' moved an energy of adsorption by up to 0.04 eV (2.1%), a wider cell (where the site was the same) by 0.010 eV (0.5%), and more held layers by 0.02 eV (0.8%), where the percentages are of those energies' mean size.", "method": "Plane-wave PAW DFT in our DFT code. rev-vdW-DF2 made the structures and vibrations, from starts that learned potentials proposed, and r²SCAN+rVV10, optB88-vdW and RPBE are single points on those structures. optB88-vdW is close kin to rev-vdW-DF2, so their agreement shows little, and RPBE has no dispersion, so it binds large fragments too weakly. A star marks what is adsorbed. Each fragment is alone in its cell on a clean face, where a film that grows is crowded and rough. Energies are electronic, with no zero-point energy unless they say so. The slab is W64, with its lowest 32 atoms held, in a cell of 1.14 nm² by 25 Å, with a dipole correction. Its k-mesh is 3×3 for structures and 3×3 for energies, which are extrapolated from a Gaussian smearing of 0.2 eV. Each energy had a search for lower electronic states. rev-vdW-DF2's also tested for a magnet, and the other methods have spin only where it found one. Wavenumbers are with the slab held still, so by the reduced mass the stretch of a bond to one of its atoms is too low, by up to about half where that atom is much the lighter. Reactants and products are each at their lowest found, and apart, from runs that aren't among those timed here. Atoms count as bonded within 1.22 times the sum of their covalent radii plus 0.1 Å, and hollows of different stacking aren't told apart.", "search": "The learned potential PET-MAD began 18 scans and 40 guesses with the bonds half made, and refined the lowest, which it also tried at 24 other places. Another learned potential climbed from 32 copies of the lowest tops. DFT tried 3 of the lowest paths, and a lower one may exist. Moves between sites and conformers are taken to be faster than the step. One calculator jumped between all these structures, which is the likely cause of any warning on its trajectory's energy.", "known_errors": ["Against 15 barriers of small molecules on Ru, Rh, Ir and NiAl, derived from measurements (three are those of functionals that match molecular beams, one of them RPBE), the mean absolute error was 0.41 eV (46% of the mean size) in rev-vdW-DF2, 0.50 (55%) in r²SCAN+rVV10, 0.35 (39%) in optB88-vdW and 0.16 (18%) in RPBE. On average rev-vdW-DF2 put the 7 from the gas 0.56 eV (77%) too low, the 5 splittings on the surface 0.29 eV (31%) too low and the 3 recombinations 0.28 eV (22%) too high. In rev-vdW-DF2, 29 differences between them of over 0.2 eV (0.87 on average) were 58% off, and 86% had the right sign. So rev-vdW-DF2 missed our pass mark (0.2 eV and 25%, with differences under 50% off and 85% right in sign). RPBE met it. Trends between faces are barely tested. No measured case had a halogen, a precursor or a large ligand, or was on Mo or a silicide.", "In all 26 whole reactions that were checked against tabulated enthalpies (of metal halides, carbonyls and RuO₄), all four methods put the way from the gaseous precursor to the film too far uphill, by a mean 1.6 to 1.9 eV a molecule (47% to 57% of the mean size). Their spread doesn't show this error, and how it's shared among the steps is unknown.", "A random 162 steps were searched again on PET-MAD alone, about three times as hard and from another seed. In rev-vdW-DF2 its top was over 0.1 eV lower (about 14% of a typical barrier) in 24, and that much higher in 11. Only 10 of the lower ones were converged saddles that lead to the products, and those were at most 0.5 eV lower.", "As a test of the program alone, VASP made r²SCAN+rVV10 single points on the same structures for 1099 steps of smaller fragments without spin. Its barriers differed from our DFT code's by a mean 0.004 eV (0.6% of their mean size), and by at most 0.03."], "outcome": "The top is a saddle that was converged on DFT's forces, with a negative curvature along its mode. DFT relaxations from its two sides gave the structures before and after it. Those could stop at 0.05 eV/Å, so either may be a shelf and no true minimum.", "top_above_the_reactants_eV": {"rev-vdW-DF2": 1.15, "r²SCAN+rVV10": 1.29, "optB88-vdW": 1.12, "RPBE": 1.03, "range": "0.26 eV, 23% of their mean size (0.17 eV without RPBE)"}, "reaction_energy_eV": {"rev-vdW-DF2": -0.18, "r²SCAN+rVV10": 0.06, "optB88-vdW": -0.31, "RPBE": -0.77, "range": "0.83 eV, 252% of their mean size (0.37 eV without RPBE)", "signs": "differ"}, "rates": {"about": "By transition-state theory, at kT/h over the highest in free energy of the top and the two sides, with no tunnelling, diffusion or count of equivalent paths. Where two fragments meet, a constant is per site, and is to be multiplied by both coverages. The adsorbate's atoms vibrate harmonically on a rigid slab, with imaginary modes and those under 50 cm⁻¹ raised to that, which understates the entropy of what is loosely bound.", "°C": [200, 300, 400], "forward": {"rev-vdW-DF2_zero_point_change_to_the_top_eV": 0.03, "rev-vdW-DF2_prefactor_over_the_top_at_300_°C_per_s": "2.6e+13", "log10_rate_constant_per_s": {"rev-vdW-DF2": [0.9, 3.1, 4.7], "r²SCAN+rVV10": [-0.7, 1.8, 3.6], "optB88-vdW": [1.1, 3.3, 4.9], "RPBE": [2.1, 4.1, 5.5], "range": [2.8, 2.3, 1.9], "range_without_RPBE": [1.8, 1.5, 1.3]}}, "backward": {"rev-vdW-DF2_zero_point_change_to_the_top_eV": -0.1, "rev-vdW-DF2_prefactor_over_the_top_at_300_°C_per_s": "7.7e+10", "log10_rate_constant_per_s": {"rev-vdW-DF2": [-2.2, 0.1, 1.7], "r²SCAN+rVV10": [-1.2, 0.9, 2.4], "optB88-vdW": [-3.3, -0.8, 0.9], "RPBE": [-7.2, -4.1, -1.9], "range": [6.0, 5.0, 4.3], "range_without_RPBE": [2.1, 1.7, 1.5]}}}, "in_rev-vdW-DF2": {"apart": {"WO(C2H5)F3*": "W to 4 W; C to 1 W; H to 1 W; F to 1 W (×2); O to 3 W", "H*": "H to 3 W", "WOF3*": "W to 4 W; F to 1 W (×2); O to 1 W", "C2H6*": "no bond to the slab"}, "along_the_path": {"before": {"eV_against_the_top_on_the_structures_mesh": -0.8, "parting_W1–C2_Å": 2.15, "forming_C2–H13_Å": 2.75, "bonded": "W to 4 W; F to 1 W (×2); O to 3 W; H to 3 W"}, "top": {"eV_against_the_top_on_the_structures_mesh": 0.0, "parting_W1–C2_Å": 2.33, "forming_C2–H13_Å": 1.46, "bonded": "W to 4 W; F to 1 W (×2); O to 3 W; H to 1 W"}, "after": {"eV_against_the_top_on_the_structures_mesh": -0.51, "parting_W1–C2_Å": 4.12, "forming_C2–H13_Å": 1.12, "bonded": "W to 4 W; F to 1 W (×2); O to 3 W"}}, "at_the_top": {"bonds_to_the_slab_Å": {"W1–W(s)": [2.61, 2.8, 3.02, 3.14], "F9–W(s)": [2.16], "F10–W(s)": [2.27], "O12–W(s)": [2.15, 2.15, 2.16], "H13–W(s)": [2.14]}, "own_bonds_Å": {"W1–C2": 2.33, "C2–C5": 1.51, "W1–F9": 2.03, "W1–F10": 2.01, "W1–F11": 1.92, "W1–O12": 2.12, "W1–H13": 1.86}, "bader_charge_e": -1.57, "bader_charges_e": {"W1": 1.72, "C2": -0.22, "C5": 0.03, "F9": -0.68, "F10": -0.69, "F11": -0.64, "O12": -1.13}, "work_function_eV": {"clean": 5.02, "with_it": 4.73}, "d_band_centre_of_the_bonded_atoms_when_clean_eV": 0.0, "largest_move_of_a_slab_atom_Å": 0.11, "wavenumbers_cm-1": "822i 61 72 77 96 115 144 158 176 196 233 243 246 291 310 366 387 413 455 461 474 574 712 893 911 1004 1085 1171 1222 1356 1370 1422 1427 1561 2868 2881 2963 2971 3030", "structure_Å": "W1 0.00 0.00 2.16; C2 -1.56 -1.17 3.43; H3 -1.11 -0.56 4.23; H4 -2.62 -0.88 3.39; C5 -1.35 -2.65 3.65; H6 -1.94 -2.99 4.52; H7 -0.30 -2.90 3.82; H8 -1.71 -3.24 2.78; F9 1.09 1.71 2.25; F10 -1.47 1.36 2.33; F11 1.34 -0.58 3.41; O12 0.43 -1.93 1.37; H13 -1.59 -0.95 1.98; W(s) 1.93 -1.06 0.09; W(s) 1.04 1.57 0.09; W(s) -0.93 -1.05 -0.04; W(s) -1.75 1.57 0.09; W(s) 0.13 -3.62 0.06"}}, "run_times": ["a search for a fragment's poses with the learned potential PET-MAD (76 atoms): 766 s on 16 vCPUs (Intel Xeon).", "a search for a step's saddles with the learned potential PET-MAD (77 atoms): 1,546 s on 16 vCPUs (AMD EPYC).", "rev-vdW-DF2 search for a saddle and its ends in our DFT code, with the learned potential PET-MAD choosing the steps (77 atoms): 6,467 s on 16 vCPUs (Intel Xeon).", "rev-vdW-DF2 relaxation of a slab in our DFT code (64 atoms): 78 s on 16 vCPUs (Intel Xeon).", "rev-vdW-DF2 single point on a slab in our DFT code, with a search for lower electronic states, 3 runs (64 to 77 atoms): 122 to 581 s each on 16 vCPUs (AMD EPYC, Intel Xeon).", "r²SCAN+rVV10 single point on a slab in our DFT code, with a search for lower electronic states, 2 runs (64 to 77 atoms): 151 to 243 s each on 16 vCPUs (AMD EPYC).", "optB88-vdW single point on a slab in our DFT code, with a search for lower electronic states, 2 runs (64 to 77 atoms): 45 to 120 s each on 16 vCPUs (AMD EPYC, Intel Xeon).", "RPBE single point on a slab in our DFT code, with a search for lower electronic states, 2 runs (64 to 77 atoms): 29 to 72 s each on 16 vCPUs (AMD EPYC).", "searches for saddles and their ends with a learned potential, and not DFT (77 atoms): 14 s on one shared H100.", "rev-vdW-DF2 force constants of an adsorbate by finite differences in our DFT code, 3 runs (77 atoms): 1,410 to 1,657 s each on 16 vCPUs (Intel Xeon)."]}